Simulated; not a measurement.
{"formula": "C10H16N2O7", "space_group": "P1", "property": "refractive index and optical absorption", "method": {"name": "r²SCAN+rVV10 by independent particles, moved to HSE06's gap, without excitons, local fields, phonons or spin–orbit coupling", "program": "dft", "known_error": "In our tests on 54 crystals with direct gaps over 1.2 eV, it missed the refractive index measured below the gap by 3% on average, while Abbe numbers were about a quarter too high, and absorption near the edge was often only half the measured."}, "notes": ["Local fields would lower the index and the absorption most for light polarised perpendicular to its chains.", "Coordinates of k are in the reciprocal axes of the conventional cell.", "The remaining notes are on the crystal's structure and ground state.", "The gap in r²SCAN+rVV10 is typically 20 to 30% too narrow, by our tests."], "structure": {"cell": {"a": 7.121, "b": 9.781, "c": 10.53, "alpha": 117.76, "beta": 105.8, "gamma": 91.56}, "sites": [["C", "1a", 0, 0, 0], ["C", "1a", 0.0159, 0.8305, 0.9288], ["C", "1a", 0.0581, 0.7562, 0.0138], ["C", "1a", 0.0772, 0.5965, 0.9465], ["C", "1a", 0.0929, 0.0966, 0.6962], ["C", "1a", 0.1094, 0.0901, 0.5514], ["C", "1a", 0.2425, 0.3869, 0.3427], ["C", "1a", 0.3213, 0.0815, 0.5442], ["C", "1a", 0.4543, 0.375, 0.3407], ["C", "1a", 0.5173, 0.7413, 0.8248], ["C", "1a", 0.5323, 0.5092, 0.3223], ["C", "1a", 0.5361, 0.8186, 0.9799], ["C", "1a", 0.5779, 0.5099, 0.838], ["C", "1a", 0.5749, 0.741, 0.0622], ["C", "1a", 0.5966, 0.5819, 0.9882], ["C", "1a", 0.5931, 0.8211, 0.2261], ["C", "1a", 0.7423, 0.502, 0.3132], ["C", "1a", 0.879, 0.0999, 0.6952], ["C", "1a", 0.9891, 0.7441, 0.7718], ["C", "1a", 1.0081, 0.5901, 0.7091], ["H", "1a", 0.0155, -0.019, 0.4539], ["H", "1a", 0.0652, 0.404, 0.7414], ["H", "1a", 0.0209, 0.0503, 0.1205], ["H", "1a", 0.0459, 0.6808, 0.3565], ["H", "1a", 0.0776, 0.8169, 0.134], ["H", "1a", 0.1199, 0.4035, 0.9687], ["H", "1a", 0.127, 0.5789, 0.136], ["H", "1a", 0.1332, 0.2622, 0.5088], ["H", "1a", 0.1104, 0.0678, 0.9865], ["H", "1a", 0.1321, -0.0119, 0.6944], ["H", "1a", 0.2542, 0.7736, 0.3999], ["H", "1a", 0.3481, 0.208, 0.8574], ["H", "1a", 0.4352, 0.4955, 0.2146], ["H", "1a", 0.4512, 0.2646, 0.2403], ["H", "1a", 0.4717, 0.7511, 0.6291], ["H", "1a", 0.4826, 0.9278, 0.7897], ["H", "1a", 0.4656, 0.7736, 0.2419], ["H", "1a", 0.5291, 0.529, 0.6467], ["H", "1a", 0.5196, 0.9407, 0.0323], ["H", "1a", 0.5315, 0.2951, 0.4818], ["H", "1a", 0.5947, 0.3893, 0.7734], ["H", "1a", 0.6002, 0.9476, 0.2741], ["H", "1a", 0.6048, 0.984, 0.5823], ["H", "1a", 0.6304, 0.5171, 0.0489], ["H", "1a", 0.631, 0.2381, 0.0248], ["H", "1a", 0.666, 0.7144, 0.4807], ["H", "1a", 0.6528, 0.1822, 0.8651], ["H", "1a", 0.7247, 0.7992, 0.2912], ["H", "1a", 0.8552, 0.0167, 0.9452], ["H", "1a", 0.9533, 0.7968, 0.6999], ["H", "1a", 0.9789, 0.372, 0.2165], ["H", "1a", 0.9918, 0.5168, 0.5908], ["O", "1a", 0.0448, 0.2229, 0.5457], ["O", "1a", 0.1214, 0.3598, 0.2119], ["O", "1a", 0.1302, 0.722, 0.3175], ["O", "1a", 0.1968, 0.4202, 0.4559], ["O", "1a", 0.2141, 0.2314, 0.8262], ["O", "1a", 0.3911, 0.1662, 0.5035], ["O", "1a", 0.4067, 0.9844, 0.5772], ["O", "1a", 0.5313, 0.6558, 0.4442], ["O", "1a", 0.5659, 0.1646, 0.9163], ["O", "1a", 0.5796, 0.3855, 0.4749], ["O", "1a", 0.7561, 0.972, 0.5874], ["O", "1a", 0.7681, 0.3782, 0.2075], ["O", "1a", 0.8315, 0.214, 0.7888], ["O", "1a", 0.8702, 0.621, 0.4085], ["N", "1a", 0.0517, 0.5199, 0.7955], ["N", "1a", 0.1205, 0.5208, 0.0244], ["N", "1a", 0.4796, 0.8103, 0.7398], ["N", "1a", 0.5388, 0.5887, 0.7597]], "relaxed_in": "r²SCAN+rVV10", "starting_structure": "a measured one from the Crystallography Open Database"}, "values": {"refractive_index_at_long_wavelengths": 1.64, "electronic_permittivity": 2.71, "refractive_index_at_589_nm": 1.68, "refractive_index_at_589_nm_by_polarisation": {"nearly perpendicular to the bc plane": 1.55, "at 56° from b": 1.71, "at 29° from c": 1.76}, "birefringence_at_long_wavelengths": 0.183, "birefringence_at_589_nm": 0.213, "abbe_number": 28, "onset_of_direct_absorption_at_1_per_μm_eV": 4.14, "onset_above_band_gap_eV": 0.0, "onset_of_direct_absorption_at_10_per_μm_eV": 4.52, "direct_absorption_at_589_nm_per_μm": 0, "efficiency_of_an_ideal_solar_cell_0.5_μm_thick_by_direct_absorption_percent": 0.0}, "ground_state": {"method": "r²SCAN+rVV10", "program": "dft", "energy_above_hull_meV_per_atom": 149, "magnetic_order": "none"}, "notes_on_the_results": {"notes": ["Every transition is moved up by 0.81 eV, which makes the least direct gap 4.14 eV, as in HSE06. That is also its band gap.", "The transition across r²SCAN+rVV10's least direct gap, at the zone-boundary point k = (0, 0.5, −0.5), is weak: its Kane energy 2|p|²/m is 0.11 eV, as a mean over polarisations. The first transition at that point whose mean Kane energy is 1 eV or more lies 1.30 eV higher.", "Some polarisation reaches 1 per μm at 4.14 eV, and at 4.57 eV all of them do, a spread of 0.43 eV. The first polarisation lies at 52° from c and the last at 14° from a, 75° apart. In between, the strongest absorption falls back to 0.00 per μm, at 4.42 eV.", "Up to 11 eV, the mean ε₂, smoothed, has 6 peaks, of which the lowest in energy and the most prominent are 1.8 at 4.6 eV, 3.1 at 5.5 eV, 2.1 at 6.3 eV and 1.8 at 7.4 eV.", "The onsets share the error of HSE06's gap. In our tests on crystals other than halides to which it gave 4 to 6 eV, HSE06 missed 14 measured band gaps by 0.4 eV on average, nearly always too narrow, and 28 edges of absorption by as much, either way."]}, "run_times": {"this_property": ["HSE06 single point with band energies (70 atoms, 12 k-points, bands at 6 k-points): 58 s on 32 vCPUs (AMD EPYC).", "r²SCAN+rVV10 single point with independent-particle optics, 2 runs (70 atoms, 36 k-points): 66 s (1 k-point for the optics, 95 empty bands) and 15 min (157 empty bands) on 16 vCPUs (AMD EPYC).", "Together these used 4.8 vCPU-hours."]}}